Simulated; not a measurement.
{"formula": "Ag2MgSiS4", "space_group": "I-4", "property": "surface energy and band edges", "of": {"face": "(2 1 1)", "terminations": ["Mg, with S at 0.52 Å beneath it as cut", "S, with Si at 0.20 Å beneath it as cut"]}, "method": {"name": "r²SCAN on a slab", "program": "dft"}, "notes": ["The cut breaks 7.2 Ag–S (2.54 to 2.60 Å), 2.9 Mg–S (2.44 Å) and 1.4 Si–S (2.14 Å) bonds per nm², for the two new faces together.", "The slab's two sides differ, so its energy and stress are their means, and any pair of numbers is in the order of the terminations.", "The slab is bare and stoichiometric. A learned potential (PET-OMat) chose its cut.", "The remaining notes are on the crystal's structure and ground state.", "r²SCAN puts Cu's and Ag's filled d levels too high, so such a compound's gap is typically 0.6 to 1.1 eV too narrow, and can close."], "caution": "Some of these results are doubtful; see the notes after them.", "values": {"mean_surface_energy_J_per_m2": null, "ionisation_energy_eV": null, "electron_affinity_eV": null}, "structure": {"cell": {"a": 5.714, "c": 10.617}, "sites": [["Ag", "2a", 0, 0, 0], ["Ag", "2c", 0, 0.5, 0.25], ["Mg", "2b", 0, 0, 0.5], ["Si", "2d", 0, 0.5, 0.75], ["S", "8g", 0.2088, 0.276, 0.6348]], "relaxed_in": "r²SCAN", "starting_structure": "a calculated one from the Alexandria database", "slab": {"atoms": 64, "thickness_A": 19.9, "surface_cell": {"a": 6.67, "b": 10.48, "gamma": 93.7}}}, "ground_state": {"method": "r²SCAN", "program": "dft", "energy_above_hull_meV_per_atom": 6, "magnetic_order": "none"}, "notes_on_the_results": {"notes": ["As cut, the slab has an electric field inside, from a polar cut or from charge that passes between its sides, and it wasn't relaxed. Another termination of this face needn't have one. Such a field tilts a slab's levels, and makes its energy depend on its thickness. So its figures are unreliable, and none is given as a value."], "on_the_method": {"known_error": "None applies, since it gives no value."}}, "run_times": {"this_property": ["The learned potential PET-OMat, first guess at the structure, which DFT may not use (8 atoms): 11 s on 4 vCPUs (AMD EPYC).", "The learned potential PET-OMat, screening and relaxations of candidate slabs, 5 runs (at most 128 atoms): from 60 s (1 face) to 5.8 min (14 faces) on 16 vCPUs, summing to 13 min.", "r²SCAN single point, 24 runs: from 16 s (48 atoms, 4 k-points, cell with vacuum) to 8.3 min (128 atoms, 30 k-points, cell with vacuum) on 16 vCPUs (AMD EPYC), summing to 30 min.", "r²SCAN single point, 9 runs: from 6 s (8 atoms, 60 k-points) to 19 s (32 atoms, 4 k-points, cell with vacuum) on 4 vCPUs, summing to 1.9 min.", "r²SCAN relaxation in a fixed cell, 4 runs (cell with vacuum): from 24 s (32 atoms, 6 k-points, 6 steps) to 87 s (80 atoms, 4 k-points, 8 steps) on 16 vCPUs (AMD EPYC), summing to 3.6 min.", "r²SCAN single point with band energies, 2 runs (cell with vacuum): 45 s (48 atoms, 9 k-points, bands at 20 k-points) and 2.5 min (80 atoms, 6 k-points, bands at 14 k-points) on 16 vCPUs (AMD EPYC).", "r²SCAN single point with band energies (8 atoms, 4×4×4 k-mesh, bands at 1 k-point): 8 s on 4 vCPUs (Intel Xeon).", "HSE06 single point with band energies (8 atoms, 4×4×4 k-mesh, bands at 1 k-point): 19 s on 16 vCPUs (AMD EPYC).", "HSE06 single point, 2 runs (4 k-points, cell with vacuum): 6.4 min (32 atoms) and 25 min (48 atoms) on 16 vCPUs.", "Together these used 22 vCPU-hours.", "These runs were for 8 cuts of its faces together."]}}